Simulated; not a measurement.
{"series": "Permittivity and gap: anatase TiO₂ with 1 M for Ti and 1 P for Ti in 16 formula units, in the lowest arrangement found, stress-free", "what_changes": "M", "about": "These values are gathered from the members' own records, and the series may have further members that aren't given here. A pair of members is compared in the methods that have both. The methods disagree on it if two put it in opposite orders, each by more than any stated margin, and it's otherwise too close to tell if one is within that margin. Signs are counted likewise. A percentage is null where the mean size is within the margin. Agreement between methods doesn't show that they're right.", "quantities": [{"quantity": "1000 over the mean static permittivity", "methods_and_checks": ["DFT in VASP at 0 K, in small ordered cells, from structures that the learned potential PET-MAD proposed. Each functional has its own relaxations. A ferroelectric cell's permittivity is that of one frozen domain. So a dopant or strain that makes it more polar can lower it here, and yet raise it at room temperature, by bringing the Curie point nearer. No such permittivity has a check against measurements. Of the checks against measurements that bear on such cells, r²SCAN+rVV10 passed 1 and missed 3, as the members' records say. It missed the check of changes with doping and alloying. A doped cell is one arrangement in one shape of cell, either of which can decide the sign of a change."], "agreement": {"margin": 0.4, "all methods": {"on_each_pair's_order": {"agree": 12, "disagree": 1, "too_close_to_tell": 2}}, "PBEsol against r²SCAN+rVV10": {"on_each_pair's_order": {"agree": 12, "disagree": 1, "too_close_to_tell": 2}, "mean_difference": -1.68, "mean_absolute_difference_as_percent_of_the_mean_size": 7.5}}}, {"quantity": "the permittivity between fields of ±1 MV/cm along the most polarisable axis", "methods_and_checks": ["DFT in VASP at 0 K, in small ordered cells, from structures that the learned potential PET-MAD proposed. Each functional has its own relaxations. Of the checks against measurements that bear on such cells, r²SCAN+rVV10 passed none and missed 1, as the members' records say. A doped cell is one arrangement in one shape of cell, either of which can decide the sign of a change."], "agreement": {"margin": 1.9, "all methods": {"on_each_pair's_order": {"agree": 12, "disagree": 1, "too_close_to_tell": 2}}, "PBEsol against r²SCAN+rVV10": {"on_each_pair's_order": {"agree": 13, "disagree": 1, "too_close_to_tell": 1}, "mean_difference": 3.57, "mean_absolute_difference_as_percent_of_the_mean_size": 6.5}}}, {"quantity": "the gap, in eV", "methods_and_checks": ["DFT in VASP at 0 K, in small ordered cells, from structures that the learned potential PET-MAD proposed. Each functional has its own relaxations, but for the hybrids and any G₀W₀, which are on the r²SCAN+rVV10 structures. Of the checks against measurements that bear on such cells, HSE06 passed 1 and missed none, as the members' records say. A doped cell is one arrangement in one shape of cell, either of which can decide the sign of a change."], "agreement": {"margin": 0.02, "all methods": {"on_each_pair's_order": {"agree": 2, "disagree": 1, "too_close_to_tell": 12}}, "PBEsol against r²SCAN+rVV10": {"on_each_pair's_order": {"agree": 5, "disagree": 0, "too_close_to_tell": 10}, "mean_difference": -0.388, "mean_absolute_difference_as_percent_of_the_mean_size": 15.5}, "HSE06 against r²SCAN+rVV10": {"on_each_pair's_order": {"agree": 5, "disagree": 0, "too_close_to_tell": 10}, "mean_difference": 1.15, "mean_absolute_difference_as_percent_of_the_mean_size": 45.8}, "dielectric-dependent hybrid against r²SCAN+rVV10": {"on_each_pair's_order": {"agree": 2, "disagree": 0, "too_close_to_tell": 13}, "mean_difference": 1.1, "mean_absolute_difference_as_percent_of_the_mean_size": 44.1}}}]}